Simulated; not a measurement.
{"formula": "Sn3MoF9", "space_group": "Cc", "property": "band gap", "method": {"name": "HSE06, without phonons or spin–orbit coupling", "program": "dft", "known_error": "In our one test on a magnet of a 4d or 5d metal HSE06's gap was about 2 eV wider than the measured one, and in 44 magnetic insulators of 3d metals it missed by 0.7 eV on average."}, "notes": ["Excitations within a partly filled d shell can absorb light far below this gap.", "Spin–orbit coupling, which is left out, may change this gap.", "An atomic sphere holds only a third to three quarters of a 4d or 5d ion's spin.", "Coordinates of k are in the reciprocal axes of the conventional cell.", "The remaining notes are on the crystal's structure and ground state.", "The gap in r²SCAN+U may be too narrow, but a U on Mo or W can also open a gap in a crystal that is really a metal.", "r²SCAN+U can choose the wrong magnetic order, or give one to a crystal that really has none."], "caution": "The crystal's structure or ground state is in some doubt; see the notes after the results.", "structure": {"cell": {"a": 11.619, "b": 7.524, "c": 12.498, "beta": 108.96}, "sites": [["Sn", "4a", 0, 0.2072, 0], ["Sn", "4a", 0.132, 0.1318, 0.3252], ["Sn", "4a", 0.4921, 0.1912, 1.0405], ["Mo", "4a", 0.3102, 0.5482, 0.678], ["F", "4a", 0.0386, 0.2693, 0.1743], ["F", "4a", 0.2006, 0.2767, 0.0618], ["F", "4a", 0.0737, 0.0518, 0.5492], ["F", "4a", 0.1605, 0.379, 0.6569], ["F", "4a", 0.2696, 0.3208, 0.3062], ["F", "4a", 0.3558, 0.4286, 0.548], ["F", "4a", 0.4617, 0.2962, 0.1964], ["F", "4a", 0.6008, 0.1644, 0.9224], ["F", "4a", 0.4302, 0.3994, 0.8066]], "relaxed_in": "r²SCAN+U (U = 2.7 eV on Mo)", "starting_structure": "a calculated one from the Alexandria database"}, "values": {"band_gap_eV": 3.17, "gap_type": "direct", "valence_top_at": "Γ", "conduction_bottom_at": "Γ", "least_direct_gap_eV": 3.17, "band_gap_with_spin_orbit_eV": null, "sizes_of_the_largest_moments_within_atomic_spheres_μB": {"Mo": 1.76}}, "ground_state": {"method": "r²SCAN+U", "program": "dft", "energy_above_hull_meV_per_atom": 38, "band_gap_eV": 3.22, "band_gap_with_spin_orbit_eV": 3.2, "magnetic_order": "ferromagnetic", "kind_of_order_is_decided_in_this_method": false}, "notes_on_the_results": {"notes": ["Both edges belong to the majority spin.", "The conduction bands are as low at the zone-boundary point k = (1, 0, 0), to within 0.01 eV.", "HSE06 with spin–orbit coupling isn't set up here for magnets. The change that the coupling makes in r²SCAN+U would leave a gap of 3.14 eV, but what it does to this partly filled shell there needn't hold in HSE06.", "The remaining notes are on the crystal's structure and ground state.", "The crystal's relaxation moved far from the starting structure.", "The magnetic order is undecided, since the lowest states are too close to rank with confidence."]}, "run_times": {"this_property": ["HSE06 single point with band energies (26 atoms, 15 k-points, bands at 5 k-points, spin-polarised): 82 s on 16 vCPUs (AMD EPYC).", "PBEsol+U single point (26 atoms, 9 k-points, spin-polarised): 22 s on 4 vCPUs (AMD EPYC).", "HSE06 single point (26 atoms, 15 k-points, spin-polarised): 52 s on 16 vCPUs (AMD EPYC).", "Together these used 37 vCPU-minutes."]}}